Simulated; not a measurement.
{"material": "amorphous SiO₂/largely crystalline HfO₂ with an oxide layer of 75% Ca and 25% Li", "family": "dipole layers between amorphous silica and largely crystalline hafnia", "design": {"dopant": "Ca", "codopant": "Li", "share": 25}, "added_cations_1e14_per_cm2": {"Ca": 5.44, "Li": 1.81}, "method": "Learned potentials made this structure. NEP89 quenched the two films, and PET-MAD relaxed them, and then, with every mass set to 25 u, melted the middle of the stack at 5000 K, held it at 3200 K for 4.5 ps, cooled it to 1400 K in 9 ps and then to 100 K, and relaxed it. r²SCAN at 500 eV (PAW, Γ point, dipole correction) then relaxed it for up to 12 steps, towards 0.12 eV/Å. Atoms tagged 0 stayed where the potentials put them, and those tagged 2 moved as one body. The undoped stacks' and crystalline oxides' values were calculated beforehand in the DFT code, with the same PAW files. A threshold shift is the vacuum step of a blank, which is the same stack with a layer of HfO₂, less this stack's.", "check_against_measurements": "This method missed its check: for six elements, differences between mean shifts were 0.32 V off, where 0.25 was allowed and predicting no change gives 0.44. That supports a large change's direction, and not its size. The other quantities are unchecked. No measured shift was compared for Ca. No measured shift was compared for Li.", "limits": "There is no silicon channel, gate metal or fixed charge, and the layer was put at the interface by hand. The potentials have no explicit long-range electrostatics. PET-MAD's energies favour large dipoles more than r²SCAN's do, so it probably exaggerates differences between layers. The slab's free faces can set its gap. The melt's height is fixed by an assumed volume for each oxide, which the added thickness mostly repeats.", "note": "This is one small glass. Its step scatters from glass to glass by 0.6 to 1.2 V, depending on the layer, so only the mean of many is a prediction. A state's shares are as the DFT code divides it among the atoms, and another division would give other shares.", "zero_of_the_shifts": "The blank only adds HfO₂ to HfO₂, which should shift nothing, yet its vacuum step lies 0.26 ± 0.05 V from that of the stack with no layer, for an unknown cause. So the zero of these shifts is unsure by about that much, and those from the blank were mostly more negative than the measured ones.", "threshold_shift_of_all_cells_V": {"mean": -0.834, "standard_error": 0.082, "cells": 124, "mean_from_the_stack_with_no_layer": -0.563}, "r2SCAN": {"vacuum_step_hafnia_less_silica_eV": -0.21, "slab_gap_eV": 4.28, "highest_filled_state_shares": {"Si": 0.0, "O": 0.95, "Hf": 0.05, "Ca": 0.0, "Li": 0.0}, "lowest_empty_state_shares": {"Si": 0.18, "O": 0.63, "Hf": 0.01, "Ca": 0.16, "Li": 0.01}, "threshold_shift_V": -1.057, "largest_force_left_eV_per_angstrom": 0.98, "dopants": {"Ca": {"effective_coordination_number": 4.06, "oxygen_bond_angstrom": 2.317, "share_of_its_oxygens_on_Si": 0.7, "share_of_its_oxygens_on_Hf": 0.5}, "Li": {"effective_coordination_number": 2.74, "oxygen_bond_angstrom": 1.899, "share_of_its_oxygens_on_Si": 0.83, "share_of_its_oxygens_on_Hf": 0.33}}, "Si_O_Si_bridges": 41, "oxygens_on_one_Si": 14, "O_O_bonds": 0}, "structure_from_the_learned_potentials": {"cell_angstrom": [10.5, 10.5, 28.0], "elements": "Si O Si O O O O O O Si O O Si O O O Si O O O Si O O O Si O O O O O Si O Si Si Si Si Si Si O O O O O Si Si O O O Si O O Si O Si Si O O Si O Si O O O O Si O O O O O Si O O O O Hf O O O O Hf O O Hf O Hf Hf O O O O O Hf O Hf O Hf O Hf Hf Hf O Hf O Hf O Hf O Hf O O Hf O O Hf O Hf O O O O O O Hf Hf Hf Hf O O O O Hf O O O O O O O O O Hf O O Ca O O Ca O Ca Li Ca Ca O O O Li O Ca", "tags": "110101100111101110000000111110101111000111001001001010011001101110010001122221121222121211112112111212122211222112112211121112211222222211112212111111111111111", "positions_angstrom": [[8.113, 2.841, 11.705], [7.584, 4.403, 11.465], [9.562, 9.841, 6.364], [10.202, 0.188, 13.563], [8.583, 8.67, 5.756], [9.65, 2.906, 12.148], [5.193, 0.777, 11.643], [3.155, 3.699, 7.919], [9.185, 4.072, 5.659], [6.0, 4.116, 15.513], [3.853, 2.798, 10.666], [2.49, 1.021, 12.02], [6.519, 7.868, 9.458], [2.905, 9.26, 7.652], [3.519, 0.326, 9.692], [5.922, 3.697, 9.608], [3.538, 9.266, 9.147], [1.441, 1.63, 7.355], [7.373, 2.01, 5.838], [2.531, 6.176, 7.369], [7.741, 3.559, 6.29], [5.068, 5.57, 7.649], [2.299, 7.861, 5.428], [6.284, 1.317, 8.11], [3.763, 1.244, 11.064], [1.184, 2.79, 9.604], [0.784, 9.031, 11.898], [4.939, 4.959, 11.701], [7.212, 10.07, 12.831], [8.574, 0.166, 7.381], [6.012, 7.204, 14.706], [7.752, 3.458, 7.946], [6.158, 0.792, 12.945], [6.914, 2.57, 9.003], [6.234, 4.878, 10.684], [7.507, 8.555, 12.384], [7.122, 0.737, 6.854], [2.515, 6.272, 5.751], [0.587, 4.054, 7.374], [5.395, 0.604, 14.316], [6.336, 7.559, 13.057], [3.349, 5.341, 9.81], [2.121, 0.061, 5.45], [1.067, 1.28, 5.786], [10.416, 9.105, 13.343], [4.037, 5.784, 5.274], [10.129, 0.573, 5.451], [2.413, 8.563, 10.051], [3.575, 5.255, 8.203], [0.416, 9.106, 6.876], [6.387, 6.312, 9.948], [7.108, 8.424, 6.455], [7.15, 8.088, 15.468], [5.492, 5.781, 6.088], [1.964, 9.177, 6.325], [5.016, 8.545, 9.263], [7.289, 8.518, 10.74], [1.657, 3.068, 8.091], [7.347, 8.009, 8.014], [3.489, 4.312, 11.125], [9.003, 8.28, 12.898], [6.373, 9.893, 6.295], [2.86, 7.357, 12.392], [2.246, 4.275, 12.121], [1.705, 7.745, 11.331], [0.985, 2.749, 5.076], [1.237, 5.369, 5.203], [7.869, 2.088, 10.24], [6.233, 7.219, 5.822], [6.572, 4.59, 5.762], [0.334, 4.105, 5.774], [0.713, 8.3, 14.505], [9.11, 1.457, 17.118], [2.359, 8.203, 21.103], [0.596, 3.27, 22.918], [4.108, 7.09, 21.39], [5.853, 5.683, 20.904], [0.597, 1.565, 19.009], [2.345, 9.33, 17.087], [7.612, 0.463, 22.855], [5.72, 0.249, 18.727], [4.104, 3.274, 22.916], [0.602, 0.461, 22.861], [4.101, 1.839, 21.391], [0.51, 2.601, 15.339], [0.608, 7.087, 21.396], [9.413, 5.383, 18.809], [7.599, 3.273, 22.914], [7.32, 3.171, 15.462], [0.665, 6.876, 19.215], [0.621, 9.549, 19.002], [9.447, 9.261, 17.152], [9.35, 4.422, 22.491], [7.647, 1.546, 19.261], [5.889, 5.573, 18.842], [2.346, 0.426, 20.906], [9.31, 0.192, 18.683], [2.346, 6.816, 17.144], [7.633, 2.884, 17.629], [2.35, 4.422, 22.491], [2.355, 0.224, 18.754], [5.851, 2.954, 21.096], [0.627, 8.126, 17.566], [4.1, 5.714, 22.857], [0.598, 1.836, 21.389], [4.114, 8.522, 22.918], [7.816, 7.964, 17.429], [9.378, 3.978, 17.305], [5.853, 4.424, 22.485], [7.607, 8.522, 22.916], [5.858, 8.206, 21.094], [4.073, 8.113, 17.57], [2.311, 4.055, 17.175], [9.351, 5.682, 20.91], [2.342, 5.436, 18.743], [7.172, 2.102, 12.82], [9.361, 9.675, 22.487], [9.361, 8.204, 21.103], [0.651, 4.331, 19.024], [4.034, 1.595, 19.241], [7.693, 6.845, 19.23], [0.612, 8.519, 22.924], [4.046, 6.838, 19.242], [4.072, 2.95, 17.45], [0.62, 2.888, 17.305], [7.603, 1.838, 21.385], [5.86, 9.672, 22.486], [7.594, 4.326, 19.089], [5.176, 9.748, 16.931], [5.855, 0.43, 20.904], [7.599, 5.715, 22.863], [7.607, 7.089, 21.39], [4.104, 0.463, 22.86], [2.349, 2.95, 21.106], [9.356, 0.429, 20.9], [2.344, 5.678, 20.908], [4.029, 9.506, 19.104], [2.62, 1.483, 17.104], [4.152, 4.354, 18.923], [5.871, 7.075, 17.481], [0.602, 5.711, 22.868], [2.359, 9.672, 22.492], [7.447, 9.579, 18.632], [9.35, 2.957, 21.098], [1.216, 2.458, 13.276], [6.01, 4.377, 17.161], [9.467, 6.748, 17.272], [0.989, 0.428, 10.479], [6.142, 5.569, 14.768], [9.023, 1.708, 14.77], [4.62, 6.937, 12.155], [3.543, 0.111, 15.493], [0.305, 4.549, 10.789], [5.836, 1.779, 17.412], [4.545, 3.406, 15.425], [0.737, 6.606, 10.837], [6.285, 9.874, 15.449], [4.497, 7.675, 15.114], [2.397, 6.868, 14.534]]}, "structure_after_r2SCAN": {"cell_angstrom": [10.5, 10.5, 28.0], "elements": "Si O Si O O O O O O Si O O Si O O O Si O O O Si O O O Si O O O O O Si O Si Si Si Si Si Si O O O O O Si Si O O O Si O O Si O Si Si O O Si O Si O O O O Si O O O O O Si O O O O Hf O O O O Hf O O Hf O Hf Hf O O O O O Hf O Hf O Hf O Hf Hf Hf O Hf O Hf O Hf O Hf O O Hf O O Hf O Hf O O O O O O Hf Hf Hf Hf O O O O Hf O O O O O O O O O Hf O O Ca O O Ca O Ca Li Ca Ca O O O Li O Ca", "tags": "110101100111101110000000111110101111000111001001001010011001101110010001122221121222121211112112111212122211222112112211121112211222222211112212111111111111111", "positions_angstrom": [[8.174, 2.899, 11.563], [7.744, 4.482, 11.297], [9.562, 9.841, 6.364], [10.052, 0.173, 13.431], [8.583, 8.67, 5.756], [9.7, 2.788, 12.093], [5.207, 0.895, 11.424], [3.155, 3.699, 7.919], [9.185, 4.072, 5.659], [5.709, 4.386, 15.048], [3.74, 2.879, 10.67], [2.546, 1.112, 12.193], [6.501, 7.926, 9.415], [2.905, 9.26, 7.652], [3.452, 0.339, 9.703], [5.95, 3.662, 9.64], [3.5, 9.295, 9.153], [1.441, 1.63, 7.355], [7.373, 2.01, 5.838], [2.531, 6.176, 7.369], [7.741, 3.559, 6.29], [5.068, 5.57, 7.649], [2.299, 7.861, 5.428], [6.284, 1.317, 8.11], [3.675, 1.3, 11.024], [1.182, 2.926, 9.615], [0.766, 9.055, 11.936], [5.036, 4.986, 11.655], [7.256, 10.259, 12.608], [8.574, 0.166, 7.381], [5.738, 7.545, 14.427], [7.752, 3.458, 7.946], [6.154, 0.939, 12.723], [6.925, 2.554, 8.98], [6.309, 4.918, 10.617], [7.418, 8.703, 12.248], [7.122, 0.737, 6.854], [2.515, 6.272, 5.751], [0.587, 4.054, 7.374], [5.336, 0.792, 14.061], [6.105, 7.848, 12.792], [3.402, 5.425, 9.797], [2.121, 0.061, 5.45], [1.067, 1.28, 5.786], [10.266, 9.075, 13.291], [4.037, 5.784, 5.274], [10.129, 0.573, 5.451], [2.497, 8.431, 10.032], [3.575, 5.255, 8.203], [0.416, 9.106, 6.876], [6.398, 6.361, 9.914], [7.108, 8.424, 6.455], [6.921, 8.432, 15.099], [5.492, 5.781, 6.088], [1.964, 9.177, 6.325], [5.016, 8.598, 9.238], [7.329, 8.62, 10.615], [1.657, 3.068, 8.091], [7.347, 8.009, 8.014], [3.559, 4.416, 11.097], [8.867, 8.294, 12.815], [6.373, 9.893, 6.295], [2.799, 7.363, 12.352], [2.371, 4.558, 12.154], [1.656, 7.775, 11.296], [0.985, 2.749, 5.076], [1.237, 5.369, 5.203], [7.968, 2.084, 10.148], [6.233, 7.219, 5.822], [6.572, 4.59, 5.762], [0.334, 4.105, 5.774], [0.472, 8.295, 14.528], [8.941, 1.795, 16.689], [2.141, 8.526, 20.634], [0.378, 3.592, 22.449], [3.89, 7.412, 20.921], [5.636, 6.006, 20.435], [0.416, 1.882, 18.589], [2.186, 9.584, 16.651], [7.394, 0.786, 22.386], [5.523, 0.567, 18.295], [3.886, 3.596, 22.448], [0.385, 0.783, 22.392], [3.884, 2.161, 20.923], [0.331, 3.028, 15.0], [0.39, 7.409, 20.928], [9.18, 5.727, 18.35], [7.382, 3.595, 22.445], [7.086, 3.533, 15.001], [0.432, 7.18, 18.715], [0.407, 9.871, 18.44], [9.187, 9.58, 16.676], [9.133, 4.745, 22.022], [7.43, 1.88, 18.788], [5.637, 5.828, 18.385], [2.129, 0.749, 20.438], [9.109, 0.491, 18.228], [2.186, 7.067, 16.74], [7.401, 3.2, 17.156], [2.132, 4.744, 22.023], [2.152, 0.507, 18.258], [5.634, 3.277, 20.628], [0.394, 8.427, 16.995], [3.883, 6.036, 22.389], [0.38, 2.159, 20.92], [3.896, 8.844, 22.449], [7.581, 8.284, 17.04], [9.142, 4.32, 16.868], [5.635, 4.746, 22.017], [7.39, 8.845, 22.447], [5.641, 8.529, 20.626], [3.874, 8.408, 17.198], [2.11, 4.332, 16.738], [9.133, 6.005, 20.442], [2.127, 5.729, 18.319], [7.136, 2.27, 12.626], [9.143, 9.997, 22.018], [9.144, 8.527, 20.634], [0.418, 4.639, 18.584], [3.81, 1.914, 18.751], [7.46, 7.148, 18.782], [0.395, 8.842, 22.455], [3.843, 7.124, 18.809], [3.854, 3.194, 17.013], [0.364, 3.228, 16.972], [7.386, 2.161, 20.916], [5.643, 9.994, 22.018], [7.339, 4.646, 18.592], [5.052, 9.991, 16.578], [5.638, 0.752, 20.435], [7.381, 6.038, 22.394], [7.39, 7.412, 20.922], [3.887, 0.786, 22.391], [2.131, 3.273, 20.637], [9.139, 0.752, 20.431], [2.126, 6.001, 20.439], [3.813, 9.823, 18.696], [2.476, 1.702, 16.542], [3.914, 4.625, 18.501], [5.652, 7.309, 17.009], [0.384, 6.034, 22.399], [2.142, 9.994, 22.023], [7.26, 9.901, 18.244], [9.132, 3.279, 20.629], [2.03, 2.951, 13.649], [5.654, 4.596, 16.697], [9.202, 7.063, 16.808], [0.4, 0.828, 11.346], [5.767, 5.902, 14.422], [9.013, 2.017, 14.4], [4.554, 7.07, 11.847], [3.431, 0.058, 14.951], [0.326, 4.609, 10.817], [5.64, 2.048, 16.927], [4.246, 3.677, 14.862], [0.61, 6.682, 10.815], [6.273, 10.29, 15.276], [4.229, 8.062, 14.813], [2.362, 6.722, 14.385]]}, "run_times": ["melt and quench of 2 cells with the learned potential PET-MAD, 64 runs (159 atoms): 1,928 to 5,851 s each on 4 vCPUs (AMD EPYC, Intel Xeon).", "r²SCAN relaxation, 124 runs (159 atoms): 124 to 1,254 s each on 16 vCPUs (AMD EPYC, Intel Xeon).", "HSE06 single point, 4 runs (159 atoms): 362 to 1,818 s each on 16 vCPUs (AMD EPYC, Intel Xeon)."]}